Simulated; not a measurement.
{"formula": "Ti2MoCo6Ni3", "space_group": "R3m", "property": "magnetic ground state among collinear orders", "method": {"name": "r²SCAN", "program": "dft", "known_error": "On metals of V to Ni other than oxides and halides in our tests, it told rightly whether a magnet has a net moment or is an antiferromagnet in 82 of 96, made strong magnets' net moments 14% too large on average, and gave moments to 13 of 22 that have no magnetic order. Its competing phases and elements may have used any of our builds. Put on one zero, their energies agreed within 0.13 meV per atom in nine of ten, but about one magnetic run in fifty ended in another state."}, "notes": ["The moments are spins alone, and a site's is that within a sphere whose radius is about 0.4 of its atom's shortest bond.", "A label such as Ti1 counts that element's sites, in the structure's order.", "Moments that are too large can reverse the polarisation's sign, as they do in iron.", "r²SCAN puts the magnetic metals Cr, Fe and Co too low in energy beside many of their compounds, so one that has been made can seem unstable, most of all where that element is among its competing phases.", "In our tests r²SCAN made most magnetic metals' net moments too large, a few by over half. A weak moment can be several times too large, and even a large one may not be real."], "caution": "Some of these results are doubtful; see the notes after them.", "values": {"magnetic_order": "ferromagnetic", "kind_of_order_is_decided_in_this_method": true, "net_moment_μB_per_formula_unit": 3.91, "magnetisation_T": 0.33, "site_moments_μB": {"Ti1": -0.41, "Ti2": -0.37, "Mo": -0.36, "Co1": 0.82, "Co2": 0.99, "Ni": 0.2}, "spin_polarisation_at_fermi_level_percent": -38, "list_of_orders": [{"order": "parallel spins", "energy_meV_per_magnetic_atom": 0}, {"order": "spins opposed in none of the Co1–Co1 pairs at 2.42 Å, all of the Co2–Mo pairs at 2.46 Å and none of the Co1–Co2 pairs at 2.50 Å (0.3 μB on only half of the Ti and 0.3 μB on Mo)", "energy_meV_per_magnetic_atom": 6.5}, {"order": "spins opposed in none of the Co1–Co1 pairs at 2.42 Å, all of the Co1–Co2 pairs at 2.50 Å and all of the Co1–Ti2 pairs at 2.53 Å (0.3 μB on only half of the Ti and no moment on Mo)", "energy_meV_per_magnetic_atom": 63}]}, "structure": {"cell": {"a": 5.056, "c": 18.515}, "sites": [["Ti", "3a", 0, 0, 0], ["Ti", "3a", 0, 0, 0.2146], ["Mo", "3a", 0, 0, 0.4318], ["Co", "9b", 0.1593, 0.8407, 0.772], ["Co", "9b", 0.173, 0.827, 0.327], ["Ni", "9b", 0.1659, 0.8341, 0.5491]], "relaxed_in": "r²SCAN", "starting_structure": "a calculated one, made by putting other elements into a structure from the Materials Project or the Crystallography Open Database and relaxing it with the learned potential PET-OMat"}, "ground_state": {"method": "r²SCAN", "program": "dft", "energy_above_hull_meV_per_atom": 73}, "notes_on_the_results": {"notes": ["By their coarse meshes of k-points, the list's energies can be several meV off.", "The polarisation is averaged over about 0.1 eV, and is negative since it favours the minority spin.", "The opposed moments on Ti and Mo are too small to count in the order's name, and over 0.5 μB they would make it ferrimagnetic.", "This is the lowest state found from 66 collinear starts. The list's distances and energies, per Co, are from rougher runs with fewer k-points, on the structure relaxed from parallel spins. With the two compared states relaxed and with the full k-points, the best other state lies 6.0 meV per Co higher. The list leaves out further states, from +65 up."]}}